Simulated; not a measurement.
{"formula": "CaPd2", "space_group": "P6_3/mmc", "property": "plasma frequency and Fermi velocity", "method": {"name": "r²SCAN", "program": "The DFT code and BoltzTraP2 26.3.1", "known_error": "In our tests on 28 metals, its plasma frequencies missed the measured ones by 13% in the median and were mostly too high, most of all in the magnets Fe and FeSn, at 1.7 and 2.6 times the measured."}, "notes": ["BoltzTraP2 interpolated the bands from 198 irreducible k-points. The sums over the Fermi surface are at 300 K, without spin–orbit coupling. The plasma frequency is Drude's, unscreened. All electrons are taken to have one mean free path λ, which isn't calculated. Correlations that make electrons heavier are left out."], "values": {"plasma_frequency_eV": 3.01, "rms_fermi_velocity_1e5_m_per_s": 4.63, "resistivity_times_mean_free_path_1e-16_ohm_m2": 26.3, "lowest_plasma_frequency_eV": 2.47, "highest_plasma_frequency_eV": 3.25, "resistivity_times_mean_free_path_along_best_axis_1e-16_ohm_m2": 23.1, "resistivity_times_mean_free_path_along_worst_axis_1e-16_ohm_m2": 36.3}, "structure": {"cell": {"a": 5.414, "c": 8.898}, "sites": [["Ca", "4f", "1/3", "2/3", 0.0649], ["Pd", "2a", 0, 0, 0], ["Pd", "6h", 0.8315, 0.663, 0.25]], "relaxed_in": "r²SCAN", "starting_structure": "a calculated one from the Alexandria database"}, "ground_state": {"method": "r²SCAN", "program": "dft", "energy_above_hull_meV_per_atom": 23, "magnetic_order": "none"}, "notes_on_the_results": {"notes": ["The plasma frequency is 3.25 eV in the ab plane and 2.47 along c, with a root mean square of 3.01. On their own k-mesh, these sums have 0.30 states per eV and atom at the Fermi level.", "The resistivity times λ is 23.1 × 10⁻¹⁶ Ω m² in the ab plane and 36.3 along c, with a harmonic mean of 26.3.", "The remaining notes are on the crystal's structure and ground state.", "The crystal lies 23 meV per atom above another structure of this formula, one from the Materials Project in space group Fd-3m."]}, "run_times": {"this_property": ["r²SCAN single point with band energies (12 atoms, 320 k-points, bands at 48 k-points): 38 s on 4 vCPUs (Intel Xeon).", "r²SCAN single point with band energies, 4 runs (12 atoms, 320 k-points): from 7 s (bands at 95 k-points) to 55 s (bands at 320 k-points) on 16 vCPUs, summing to 2.3 min.", "BoltzTraP2, band interpolation and Boltzmann transport, 3 runs (12 atoms, 7 bands): from 4 s (48 irreducible k-points) to 4 s (198 irreducible k-points) on 4 vCPUs (AMD EPYC), summing to 12 s.", "Together these used 41 vCPU-minutes."]}}